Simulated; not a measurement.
{"formula": "MnSbSe3", "space_group": "Pnma", "property": "magnetic ground state among collinear orders", "method": {"name": "r²SCAN+rVV10", "program": "dft", "known_error": "On metals of V to Ni other than oxides and halides in our tests, it told rightly whether a magnet has a net moment or is an antiferromagnet in 82 of 96, made strong magnets' net moments 14% too large on average, and gave moments to 13 of 22 that have no magnetic order. Its competing phases and elements may have used any of our builds. Put on one zero, their energies agreed within 0.13 meV per atom in nine of ten, but about one magnetic run in fifty ended in another state."}, "notes": ["The moments are spins alone, and a site's is that within a sphere whose radius is about 0.4 of its atom's shortest bond.", "A label such as Se1 counts that element's sites, in the structure's order.", "The values with spin–orbit coupling rest on a further run, with no atom moved and the spins started along c. All the others leave it out.", "The polarisation is averaged over about 0.1 eV.", "Without a U, r²SCAN+rVV10 can turn an insulating sulfide or selenide with moments into a metal, as r²SCAN did GaV₄S₈ in our tests, though most such metals had no gap in HSE06 either.", "r²SCAN+rVV10 can give a metal moments that are too large, or that the real one lacks, and can choose the wrong order."], "caution": "Some of these results are doubtful; see the notes after them.", "structure": {"cell": {"a": 9.277, "b": 3.869, "c": 13.277}, "sites": [["Mn", "4c", 0.1527, 0.25, 0.0433], ["Sb", "4c", 0.0258, 0.25, 0.6497], ["Se", "4c", 0.1684, 0.25, 0.4759], ["Se", "4c", 0.2897, 0.25, 0.209], ["Se", "4c", 0.5007, 0.25, 0.6111]], "relaxed_in": "r²SCAN+rVV10", "starting_structure": "a calculated one from the Alexandria database"}, "values": {"magnetic_order": "ferromagnetic", "kind_of_order_is_decided_in_this_method": true, "net_moment_μB_per_formula_unit": 4.0, "magnetisation_T": 0.39, "site_moments_μB": {"Mn": 3.87, "Sb": 0.04, "Se1": -0.03, "Se2": -0.05, "Se3": -0.12}, "spin_polarisation_at_fermi_level_percent": 100, "whole_band_gap_of_the_insulating_spin_eV": 1.49, "with_spin_orbit": {"sizes_of_spin_moments_μB": {"Mn": 3.87}, "net_spin_moment_μB_per_formula_unit": 4.0}, "without_it_on_the_same_k_points": {"sizes_of_spin_moments_μB": {"Mn": 3.87}, "net_spin_moment_μB_per_formula_unit": 4.0}, "list_of_orders": [{"order": "parallel spins", "energy_meV_per_magnetic_atom": 0}, {"order": "spins opposed in all of the Mn–Mn pairs at 3.62 Å, all at 6.84 Å and all at 7.14 Å", "energy_meV_per_magnetic_atom": 25}, {"order": "spins opposed in all of the Mn–Mn pairs at 3.62 Å, none at 6.84 Å and half at 7.14 Å", "energy_meV_per_magnetic_atom": 39}, {"order": "spins opposed in half of the Mn–Mn pairs at 3.62 Å, half at 6.84 Å and half at 7.14 Å", "energy_meV_per_magnetic_atom": 62}]}, "ground_state": {"method": "r²SCAN+rVV10", "program": "dft", "energy_above_hull_meV_per_atom": 9}, "notes_on_the_results": {"notes": ["By their coarse meshes of k-points, the list's energies can be several meV off.", "This is the lowest state found from 11 collinear starts. The list's distances and energies, per Mn, are from rougher runs with fewer k-points, on the structure relaxed from parallel spins. With the two compared states relaxed and with the full k-points, the best other state lies 20 meV per Mn higher. The list leaves out further states, from +75 up.", "It is a half-metal, with its gap in the minority spin."]}}